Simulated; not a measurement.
{"formula": "CsCoCl3·2H2O", "space_group": "Pcca", "property": "magnetic ground state among collinear orders", "method": {"name": "r²SCAN+U (U = 2.3 eV on Co)", "program": "dft", "known_error": "On oxides and halides with a U in our tests, it told rightly whether a magnet has a net moment or is an antiferromagnet in 158 of 184, missed measured ordered moments by 0.3 μB on average, and gave an order to 10 of 11 that really have none. Its competing phases and elements may have used one too. Put on one zero, their energies agreed within 0.13 meV per atom in nine of ten, but about one magnetic run in fifty ended in another state."}, "notes": ["The moments are spins alone, and a site's is that within a sphere whose radius is about 0.4 of its atom's shortest bond.", "In our tests on five chlorides and bromides, the gap in r²SCAN with a U was up to 1.5 eV too narrow."], "caution": "Some of these results are doubtful; see the notes after them.", "values": {"magnetic_order": "antiferromagnetic", "kind_of_order_is_decided_in_this_method": true, "net_moment_μB_per_formula_unit": 0.0, "site_moments_μB": {"Co": [2.61, -2.61]}, "list_of_orders": [{"order": "spins opposed in all of the Co–Co pairs at 4.43 Å, none at 5.74 Å and all at 7.21 Å", "energy_meV_per_magnetic_atom": -10.8}, {"order": "spins opposed in all of the Co–Co pairs at 4.43 Å, half at 5.74 Å and all at 7.21 Å", "energy_meV_per_magnetic_atom": -10.8}, {"order": "spins opposed in all of the Co–Co pairs at 4.43 Å, all at 5.74 Å and all at 7.21 Å", "energy_meV_per_magnetic_atom": -10.7}, {"order": "the ground state's order (spins opposed in all of the Co–Co pairs at 4.43 Å, all at 5.74 Å and none at 7.21 Å)", "energy_meV_per_magnetic_atom": -10.7}, {"order": "parallel spins", "energy_meV_per_magnetic_atom": 0}]}, "structure": {"cell": {"a": 8.841, "b": 7.208, "c": 11.461}, "sites": [["Cs", "4d", 0.25, 0, 0.1476], ["Co", "4c", 0, 0.4779, 0.25], ["O", "8f", 0.0653, 0.3097, 0.8652], ["H", "8f", 0.0201, 0.3162, 0.9429], ["H", "8f", 0.1748, 0.3025, 0.8777], ["Cl", "4e", 0.25, 0.5, 0.1521], ["Cl", "8f", 0.0868, 0.241, 0.389]], "relaxed_in": "r²SCAN+U (U = 2.3 eV on Co)", "starting_structure": "a calculated one from the Materials Cloud three-dimensional crystals database, as copied in the data set Massive Atomic Diversity"}, "ground_state": {"method": "r²SCAN+U", "program": "dft", "energy_above_hull_meV_per_atom": 0}, "notes_on_the_results": {"notes": ["By their coarse meshes of k-points, the list's energies can be several meV off.", "Spins are opposed in all of the Co–Co pairs at 4.43 Å and in all at 5.74 Å. The spins form alternating (101) layers, 3.5 Å apart.", "This is the lowest state found from 19 collinear starts. The list's distances and energies, per Co, are from rougher runs with fewer k-points, on the structure relaxed from parallel spins. With the full k-points, and relaxed only where that promised a gain, this state lies 10.7 meV per Co below parallel spins. Relaxing this order promised next to no gain, so its structure is the one to which the parallel start relaxed. The list leaves out further states, from −10.7 up.", "The electrons with a U may settle in several states, and this is the lowest that a search found in this cell."]}}